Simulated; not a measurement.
{"molecule": "SiBr(OMe)3", "what": "The cross section and rate for the ionisation of bromotrimethoxysilane by electrons, with its polarisability, in the gas", "formula": "C3H9BrO3Si", "ligands": {"OMe": "methoxo"}, "about": "Each species is calculated as one molecule in vacuum, in its lowest form found. Molecules are chosen to fill series, and some have never been made.", "series": ["The ions of Si(OMe)3X, in the gas", "The ions of SiBrX3, in the gas", "The ions of SiBr₄₋ₙ(OMe)ₙ, in the gas", "The ions of SiBr(OMe)ₙ, in the gas"], "method": {"structure": "The lowest form found of the neutral, a singlet, from starts that the learned potential OrbMol-v2 proposed. It was relaxed in ωB97X-D3(BJ), in PySCF.", "cross_section": "The binary-encounter-Bethe (BEB) model of Kim and Rudd (Phys. Rev. A 50, 3954), a formula with no fitted constant, on the binding and kinetic energies of Hartree–Fock orbitals from PySCF 2.15.1. Those are in def2-TZVP. The level with the largest share (78%) of the orbital that ωB97X-D3(BJ)'s ion lacks is moved to ωB97M-V's vertical ionisation energy, as is any that lies above that, and the others keep Hartree–Fock's energies, which are often too deep. The rates depend strongly on those levels, so they're rougher than the peak. It's the total over all the ions that a collision gives, but leaves out excitation followed by autoionisation. Orbitals of like energies are listed together. Atoms beyond Ne have that basis uncontracted, and SBKJC core potentials, after Huo and Kim (Chem. Phys. Lett. 319, 576). Ionisation from those cores is left out.", "on_G₀W₀'s_levels": "The same sum, on ωB97X-D3(BJ)'s orbitals in that basis, with their binding energies from PySCF's G₀W₀ (density-fitted, by analytic continuation), and with no level moved. Each estimates a band of the photoelectron spectrum, without spin–orbit coupling, though beyond about 20 eV a real band often breaks up into satellites. Levels that DFT puts deeper than 40 eV only keep DFT's energies, and are marked so. A level's make-up is Löwdin's, in the free atoms' orbitals.", "dipole_and_polarisability": "ωB97M-V without its VV10 term, in PySCF, with all electrons in x2c-TZVPPall and diffuse functions. The polarisability is the electronic part alone, from the dipole in small static fields."}, "checks_against_measurements": ["On 13 measured peak cross sections of main-group molecules (etchants, CO2 and halides of Si, Ga, Ge and Sn), BEB on Hartree–Fock's levels is off by a mean of 1.54 Å² (20.6%), and it misses the limits that were set beforehand (20% in values, 50% in their differences, and 85% of those with the right sign). Its mean signed error is -9.8%, and its largest is 3.71 Å². Its differences between related molecules are 38% off, and 10 of the 11 that are clearly not zero have the right sign. On those 13, BEB on G₀W₀'s levels is off by 22.7%, and misses the limits too. On 7 more (alcohols, oxides of nitrogen and C2H2), which are too few to judge, the two are off by 12.5% and 20.6%, or 16.1% and 19.5% with a rough value for SiMe4.", "The rates, and the cross sections away from the peak, aren't checked.", "On 240 measured photoelectron bands up to 20 eV, of 50 small closed-shell molecules with no metal (matched in order), G₀W₀ is off by a mean of 0.24 eV (1.6%) and at most 1.0 eV, which passes the limit of 3% that was set beforehand. On 58 measured first bands of closed shells, many with heavy atoms, G₀W₀ is off by a mean of 0.15 eV (1.3%) and at most 0.5 eV, which passes the limit of 3% that was set beforehand. Radicals' aren't checked.", "On 16 measured polarisabilities (of hydrides, halides, three metallocenes and OsO4), ωB97M-V is off by a mean of 0.31 Å³ (3.6%), which passes the limit of 6% that was set beforehand, as do its trends. It had no case like this one, so this counts as unchecked."], "vertical_ionisation_energy_eV": {"ωB97M-V": 10.53, "PBE0-D3(BJ)": 10.07, "r²SCAN-D4": 9.65, "B2GP-PLYP-D3(BJ)": 10.6, "CCSD(T)": 10.65}, "Hartree–Fock_orbitals_[binding_eV,kinetic_eV,electrons]": [[11.4, 21.3, 4, "moved to the ionisation energy"], [12.4, 40.6, 2], [12.8, 49.3, 4], [13.3, 47.8, 6], [14.7, 27.1, 2], [16.5, 39.0, 2], [16.8, 44.3, 4], [17.4, 37.2, 4], [17.7, 37.1, 2], [18.4, 42.7, 4], [19.9, 41.6, 2], [25.3, 42.3, 4], [25.8, 39.5, 2], [28.1, 13.6, 2], [36.9, 70.8, 4], [37.7, 65.5, 2], [307.1, 436.0, 6], [559.5, 794.3, 6]], "BEB_cross_section_Å²": {"12 eV": 0.432, "15 eV": 1.99, "20 eV": 5.57, "30 eV": 11.5, "50 eV": 16.9, "70 eV": 18.3, "100 eV": 18.2, "200 eV": 14.8, "500 eV": 8.83, "1000 eV": 5.39}, "its_peak": {"eV": 80, "Å²": 18.4}, "BEB_rate_coefficient_for_Maxwellian_electrons_m³_per_s": {"kT = 2 eV": {"value": 3e-16, "with_the_methods'_highest_and_lowest_ionisation_energies": [2.8e-16, 4.6e-16]}, "kT = 3 eV": {"value": 2.8e-15, "with_the_methods'_highest_and_lowest_ionisation_energies": [2.7e-15, 3.6e-15]}, "kT = 5 eV": {"value": 2e-14, "with_the_methods'_highest_and_lowest_ionisation_energies": [2e-14, 2.3e-14]}, "kT = 10 eV": {"value": 1.1e-13, "with_the_methods'_highest_and_lowest_ionisation_energies": [1.1e-13, 1.2e-13]}}, "on_G₀W₀'s_levels": {"G₀W₀_levels_[binding_eV,kinetic_eV,electrons,make-up]": [[10.7, 30.5, 4, "72% Br 4p, 22% O 2p"], [11.3, 46.7, 2, "53% O 2p, 27% Br 4p"], [11.6, 45.7, 4, "52% O 2p"], [12.0, 53.7, 2, "62% O 2p"], [12.3, 48.9, 4, "51% O 2p, 20% H 1s"], [13.9, 25.3, 2, "36% Br 4p, 24% C 2p"], [15.4, 36.6, 2, "47% C 2p, 24% O 2p"], [15.6, 42.0, 4, "40% C 2p, 36% O 2p"], [16.0, 35.4, 4, "44% C 2p, 31% O 2p"], [16.2, 34.9, 2, "36% O 2p, 32% C 2p"], [16.9, 42.9, 4, "47% O 2p, 29% C 2p"], [18.3, 41.3, 2, "39% O 2p, 22% C 2p"], [22.7, 44.4, 4, "38% C 2s, 31% H 1s"], [23.2, 40.6, 2, "37% C 2s, 25% H 1s"], [24.0, 13.9, 2, "83% Br 4s"], [31.4, 71.2, 4, "67% O 2s"], [32.1, 64.9, 2, "63% O 2s"], [281.0, 435.6, 6, "99% C 1s", "DFT's"], [523.1, 793.8, 6, "100% O 1s", "DFT's"]], "BEB_cross_section_Å²": {"12 eV": 0.4, "15 eV": 2.4, "20 eV": 6.69, "30 eV": 13.3, "50 eV": 19.1, "70 eV": 20.6, "100 eV": 20.3, "200 eV": 16.3, "500 eV": 9.71, "1000 eV": 5.91}, "its_peak": {"eV": 78, "Å²": 20.6}, "BEB_rate_coefficient_for_Maxwellian_electrons_m³_per_s": {"kT = 2 eV": 3.4e-16, "kT = 3 eV": 3.3e-15, "kT = 5 eV": 2.4e-14, "kT = 10 eV": 1.3e-13}, "agreement": "Its first level, at 10.74 eV, is 1% above ωB97M-V's vertical ionisation energy without its spin–orbit shift. Its peak is 12% above that on Hartree–Fock's levels, and its rate at kT = 3 eV is 18% above theirs."}, "in_ωB97M-V": {"dipole_moment_D": 0.22, "mean_polarisability_Å³": 13.8}, "atoms_in_ωB97X-D3(BJ)_Å": "Si 0.000 0.000 0.000; Br -0.977 -1.536 -1.280; C 1.163 -1.805 1.611; O 0.336 -0.663 1.435; H 0.757 -2.672 1.064; H 2.188 -1.605 1.259; H 1.192 -2.042 2.685; C -2.319 1.132 0.739; O -1.017 1.243 0.181; H -2.786 2.127 0.715; H -2.269 0.784 1.784; H -2.938 0.430 0.155; C 1.407 1.067 -2.022; O 1.359 0.487 -0.725; H 2.459 1.276 -2.263; H 0.998 0.375 -2.776; H 0.837 2.009 -2.052", "run_times": ["ωB97X-D3(BJ) relaxations of a neutral species, with its vibrations, and its single points in four functionals and with spin–orbit coupling, and its ions at that structure, its Hartree–Fock orbitals and its dipole in small fields, in PySCF (17 atoms): 1,122 s on 8 vCPUs (AMD EPYC).", "ωB97X-D3(BJ) single points of a neutral and its cation, with the neutral's Hartree–Fock orbitals and G0W0 levels, in PySCF (17 atoms): 129 s on 8 vCPUs (AMD EPYC)."]}